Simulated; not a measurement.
{"formula": "Cr3RhB3", "space_group": "Cmcm", "property": "electric field gradients and quadrupole couplings", "method": {"name": "r²SCAN", "program": "dft", "known_error": "In our tests on 74 crystals, none a known magnet or with a U, 83 quadrupole couplings lay typically 10% from the measured ones, but small ones can be far off, and in four salts with nearly degenerate d orbitals Fe's Mössbauer splittings were mostly 1.6 to 3 times too large."}, "notes": ["The gradients are for atoms at rest. Vzz is the tensor's principal value of largest size. A coupling is the size of eQVzz/h, for the isotope's tabulated quadrupole moment Q (Stone, IAEA, INDC(NDS)-0833, 2021). A site's number counts its element's sites in the structure's order.", "The gradients are those of the magnetic state, whose order, uneven filling of the orbitals or slight distortion can give a site a gradient or an asymmetry that the structure's symmetry forbids. Where it makes a site's atoms differ, the largest is given. An NQR line leaves out the hyperfine field of that order, which would split it.", "The remaining notes are on the crystal's structure and ground state.", "r²SCAN puts the magnetic metals Cr, Fe and Co too low in energy beside many of their compounds, so one that has been made can seem unstable, most of all where that element is among its competing phases.", "r²SCAN can give a metal moments that are too large, or that the real one lacks, and can choose the wrong order."], "caution": "Some of these results are doubtful; see the notes after them.", "values": {"sites": {"Cr1": {"Vzz_1e21_V_per_m2": -1.22, "asymmetry": 0.38, "isotope": "53Cr", "quadrupole_coupling_size_MHz": 4.43, "highest_NQR_line_MHz": 2.27}, "Cr2": {"Vzz_1e21_V_per_m2": -1.52, "asymmetry": 0.35, "isotope": "53Cr", "quadrupole_coupling_size_MHz": 5.5, "highest_NQR_line_MHz": 2.8}, "Rh": {"Vzz_1e21_V_per_m2": 6.99, "asymmetry": 0.66}, "B1": {"Vzz_1e21_V_per_m2": -0.33, "asymmetry": 0.3, "Vzz_axis": "along c", "isotope": "11B", "quadrupole_coupling_size_MHz": 0.326, "highest_NQR_line_MHz": 0.166}, "B2": {"Vzz_1e21_V_per_m2": 0.34, "asymmetry": 0.37, "Vzz_axis": "at 68° to its shortest bond (to B)", "isotope": "11B", "quadrupole_coupling_size_MHz": 0.332, "highest_NQR_line_MHz": 0.169}}}, "structure": {"cell": {"a": 2.982, "b": 8.331, "c": 11.006}, "sites": [["Cr", "4c", 0, -0.0003, 0.25], ["Cr", "8f", 0, 0.2858, 0.1165], ["Rh", "4a", 0, 0, 0], ["B", "4c", 0, 0.7096, 0.25], ["B", "8f", 0, 0.4088, 0.619]], "relaxed_in": "r²SCAN", "starting_structure": "a guess, made by putting other elements into a known structure and scaling its cell"}, "ground_state": {"method": "r²SCAN", "program": "dft", "energy_above_hull_meV_per_atom": 110, "magnetic_order": "antiferromagnetic"}, "notes_on_the_results": {"notes": ["By Löwdin's projections, B1's p orbital along the axis of Vzz holds 0.89 electrons, and the two across it 0.91 each on average; B2's p orbital along the axis of Vzz holds 0.89 electrons, and the two across it 0.89 each on average. These counts move charge from anions to cations, so they compare only between sites with like neighbours, and to about 0.03 electron. In our tests an imbalance of under 0.2 electron followed the gradient poorly.", "At Cr1, Cr2 and Rh, a coarser mesh of k-points may change the gradient by up to a quarter, or by 0.04 × 10²¹ V/m² where it is small."]}, "run_times": {"this_property": ["r²SCAN single point with electric field gradients, 2 runs (14 atoms, spin-polarised): 57 s (648 k-points) and 1.9 min (1,440 k-points) on 16 vCPUs (AMD EPYC).", "r²SCAN single point (14 atoms, 648 k-points, spin-polarised): 61 s on 16 vCPUs (AMD EPYC).", "Together these used 61 vCPU-minutes."]}}